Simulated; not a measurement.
{"formula": "Ca2RhCu3", "space_group": "R-3m", "property": "Bader charges", "method": {"name": "r²SCAN, with Bader's analysis of the density", "program": "our DFT code", "known_error": "In our tests on over 100 crystals, our DFT code's and VASP's mean charges of an element differed by 0.01 e in the median, and by about 0.3 e at most, in perchlorates, where our DFT code's match a calculation with all the electrons."}, "notes": ["A Bader charge is not an oxidation state: in a salt it's usually smaller, and in an alloy it also counts how the atoms share the space.", "Our own script averages the atoms' charges, and gives any maximum of the density on a bond between two like atoms of a non-metal or metalloid to those atoms.", "Electrons between the atoms, as in an electride, count as an atom's unless the density has a maximum there."], "structure": {"cell": {"a": 5.119, "c": 13.334}, "sites": [["Ca", "6c", 0, 0, 0.3741], ["Rh", "3a", 0, 0, 0], ["Cu", "9d", 0.5, 0, 0.5]], "relaxed_in": "r²SCAN", "starting_structure": "a calculated one from the Alexandria database"}, "values": {"mean_charges_e": {"Ca": 1.28, "Rh": -1.18, "Cu": -0.46}, "mean_basin_volumes_Å3": {"Ca": 13.2, "Rh": 23.2, "Cu": 17.1}}, "ground_state": {"method": "r²SCAN", "program": "our DFT code", "energy_above_hull_meV_per_atom": 0, "magnetic_order": "none"}, "run_times": {"this_property": ["Our DFT code, r²SCAN single point with Bader charges (6 atoms, 1,024 k-points): 19 s on 4 vCPUs (AMD EPYC)."]}}